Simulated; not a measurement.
{"formula": "Gd6C3Cl5", "space_group": "C2/m", "property": "electric field gradients and quadrupole couplings", "method": {"name": "r²SCAN", "program": "dft", "known_error": "In our tests on 74 crystals, none a known magnet or with a U, 83 quadrupole couplings lay typically 10% from the measured ones, but small ones can be far off, and in four salts with nearly degenerate d orbitals Fe's Mössbauer splittings were mostly 1.6 to 3 times too large."}, "notes": ["The gradients are for atoms at rest. Vzz is the tensor's principal value of largest size. A coupling is the size of eQVzz/h, for the isotope's tabulated quadrupole moment Q (Stone, IAEA, INDC(NDS)-0833, 2021). A site's number counts its element's sites in the structure's order.", "Spin–orbit coupling is left out, which can move the gradients at and beside Gd. In our tests it moved some heavy elements' by next to nothing, and Bi's in Bi₂Se₃ by over half.", "The gradient at Gd1, Gd2 and Gd3 is less sure than the known error says: in our tests on three metals, Gd's was 0.4 to 1.6 times the measured one.", "The gradients are those of the magnetic state, whose order, uneven filling of the orbitals or slight distortion can give a site a gradient or an asymmetry that the structure's symmetry forbids. Where it makes a site's atoms differ, the largest is given. An NQR line leaves out the hyperfine field of that order, which would split it.", "The remaining notes are on the crystal's structure and ground state.", "Without a U, r²SCAN can turn an insulating oxide or halide with moments into a metal.", "r²SCAN can choose the wrong magnetic order in a metal."], "caution": "Some of these results are doubtful; see the notes after them.", "values": {"sites": {"Gd1": {"Vzz_1e21_V_per_m2": -7.18, "asymmetry": 0.98, "isotope": "155Gd", "quadrupole_coupling_size_MHz": 220, "highest_NQR_line_MHz": 127}, "Gd2": {"Vzz_1e21_V_per_m2": -11.9, "asymmetry": 0.02, "isotope": "155Gd", "quadrupole_coupling_size_MHz": 365, "highest_NQR_line_MHz": 182}, "Gd3": {"Vzz_1e21_V_per_m2": 7.2, "asymmetry": 0.04, "isotope": "155Gd", "quadrupole_coupling_size_MHz": 221, "highest_NQR_line_MHz": 111}, "C1": {"Vzz_1e21_V_per_m2": 1.39, "asymmetry": 0.12}, "C2": {"Vzz_1e21_V_per_m2": 0.78, "asymmetry": 0.43}, "Cl1": {"Vzz_1e21_V_per_m2": -6.56, "asymmetry": 0.39, "Vzz_axis": "at 89° to its shortest bond (to Gd)", "isotope": "35Cl", "quadrupole_coupling_size_MHz": 13.0, "highest_NQR_line_MHz": 6.64}, "Cl2": {"Vzz_1e21_V_per_m2": -0.88, "asymmetry": 0.36, "Vzz_axis": "along b", "isotope": "35Cl", "quadrupole_coupling_size_MHz": 1.74, "highest_NQR_line_MHz": 0.887}, "Cl3": {"Vzz_1e21_V_per_m2": 2.37, "asymmetry": 0.45, "Vzz_axis": "towards a neighbouring Gd", "isotope": "35Cl", "quadrupole_coupling_size_MHz": 4.68, "highest_NQR_line_MHz": 2.42}}}, "structure": {"cell": {"a": 16.5, "b": 3.696, "c": 12.822, "beta": 127.56}, "sites": [["Gd", "4i", 0.072, 0, 0.7176], ["Gd", "4i", 0.1819, 0, 0.0439], ["Gd", "4i", 0.4556, 0, 0.8405], ["C", "2a", 0, 0, 0], ["C", "4i", 0.3761, 0, 0.1277], ["Cl", "2d", 0, 0.5, 0.5], ["Cl", "4i", 0.1242, 0, 0.3696], ["Cl", "4i", 0.2496, 0, 0.7445]], "relaxed_in": "r²SCAN", "starting_structure": "a measured one from the Crystallography Open Database"}, "ground_state": {"method": "r²SCAN", "program": "dft", "energy_above_hull_meV_per_atom": 0, "magnetic_order": "antiferromagnetic", "kind_of_order_is_decided_in_this_method": false}, "notes_on_the_results": {"notes": ["By Löwdin's projections, Cl1's p orbital along the axis of Vzz holds 1.90 electrons, and the two across it 1.79 each on average; Cl2's p orbital along the axis of Vzz holds 1.81 electrons, and the two across it 1.80 each on average; Cl3's p orbital along the axis of Vzz holds 1.75 electrons, and the two across it 1.81 each on average. These counts move charge from anions to cations, so they compare only between sites with like neighbours, and to about 0.03 electron. In our tests an imbalance of under 0.2 electron followed the gradient poorly.", "At Gd1, Gd2, Gd3, C1 and C2, a coarser mesh of k-points may change the gradient by up to a quarter, or by 0.04 × 10²¹ V/m² where it is small.", "Where the asymmetry is near 1, Vzz's sign and axis say little.", "The remaining notes are on the crystal's structure and ground state.", "The magnetic order is undecided, since the lowest states are too close to rank with confidence."]}, "run_times": {"this_property": ["r²SCAN single point with electric field gradients, 2 runs (28 atoms, spin-polarised): 2.4 min (84 k-points) and 4.2 min (160 k-points) on 16 vCPUs (AMD EPYC).", "r²SCAN single point (28 atoms, 160 k-points, spin-polarised): 8.1 min on 16 vCPUs (AMD EPYC).", "Together these used 3.9 vCPU-hours."]}}